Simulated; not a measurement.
{"formula": "La3Ga2CrO9", "space_group": "P-3m1", "property": "magnetocrystalline anisotropy and orbital moments", "method": {"name": "r²SCAN with spin–orbit coupling, in the projected form, by second variation", "program": "dft", "known_error": "On insulators with first-row d³ or high-spin d⁵ ions in our tests, it missed the measured anisotropy by up to 0.35 meV per magnetic atom. On eight of those in the DFT code, second variation missed by up to 0.13 meV, which was half of that crystal's measured value, and gave the wrong sign for one with a tiny anisotropy. r²SCAN has no unique form for spins that can tilt. On 60 random magnets with small cells, in the DFT code but with older PAW data and coarser k-meshes, the spin–orbit part in its multicollinear form, which we trust less, differed from the projected form's by a median of 21%, and had the other sign for 6. In the projected form, second variation came within 10% of self-consistent runs for 56 of the 58 of those that had both."}, "notes": ["These values belong to the calculated collinear order, which may well not be the real one, and another order would have others.", "Spin–orbit coupling is added to the collinear state by second variation. In r²SCAN the spin moments within atomic spheres are Cr ±2.31 μB. This calculation leaves out the U, so its moments and gap differ from the ground state's. Without spin–orbit coupling, and on a rough k-mesh, the gap is about 2.3 eV.", "The anisotropy is for 0 K, and includes the dipolar energy. We haven't tested the orbital moments against measurements.", "The remaining notes are on the crystal's structure and ground state.", "In our tests on oxides, the gap in r²SCAN with a U missed measured ones by 0.5 eV on average, and was about as often too wide as too narrow.", "r²SCAN+U can choose the wrong magnetic order, or give one to a crystal that really has none."], "caution": "Some of these results are doubtful; see the notes after them.", "values": {"anisotropy_constant_MJ_per_m3": 0.0023, "anisotropy_energy_meV_per_magnetic_atom": 0.0025, "easy_axis": "a", "hard_axis": "[0.50 1 −0.02]", "direction_is_clear_of_the_known_error": false, "orbital_moments_μB": {"spins along a": {"Cr": -0.022}, "spins along [0.02 0.03 1]": {"Cr": -0.022}}}, "structure": {"cell": {"a": 5.485, "c": 6.718}, "sites": [["La", "1a", 0, 0, 0], ["La", "2d", "1/3", "2/3", 0.3347], ["Ga", "2d", "1/3", "2/3", 0.8342], ["Cr", "1b", 0, 0, 0.5], ["O", "3e", 0.5, 0, 0], ["O", "6i", 0.1671, 0.8329, 0.6671]], "relaxed_in": "r²SCAN+U (U = 1 eV on Cr)", "starting_structure": "a calculated one from the Alexandria database"}, "ground_state": {"method": "r²SCAN+U", "program": "dft", "energy_above_hull_meV_per_atom": 42, "magnetic_order": "antiferromagnetic"}, "notes_on_the_results": {"notes": ["In the calculated order, spins are opposed in 2/3 of the Cr–Cr pairs at 5.49 Å and in none at 6.72 Å. The real crystal's pattern can be another.", "The easiest direction comes out as a. Spins along [0.02 0.03 1] cost 0.0025 meV per magnetic atom more, and along [0.50 1 −0.02], the hardest, 0.0152. The barrier between the first two is K = 0.0023 MJ/m³. K is less than semilocal functionals usually miss by in an insulator, so which direction is easier isn't settled. The order has less symmetry than the crystal, and this is for the domain whose spins are reversed by the shortest step along [110] and kept by that along a.", "In meV per magnetic atom, the energy along [0.02 0.03 1] less that along a is made of +0.0013 from spin–orbit coupling in second variation and +0.0012 from the dipolar fields between the atoms (without a sample's shape). Half the change in each element's spin–orbit energy is La −0.0001, Ga +0.0001, Cr +0.0011, O +0.0001. That splits what two elements cause together equally between them, and would add up to the first part if second order were exact.", "Orbital moments are means over a site's atoms, projected on orthogonalised (Löwdin) atomic orbitals, in second variation, and positive where parallel to the atom's spin.", "The dipolar part is summed over the spin density of the run without spin–orbit coupling. It leaves out each atom's field on itself, taking an atom to be all the points that lie nearest to it. With touching spheres as the atoms, it would be +0.0013 meV per magnetic atom, in place of +0.0012.", "In its projected form, r²SCAN sees the spin density only along the direction that is being tested, so a tilt of the spins away from that direction has no exchange field.", "The finest k-mesh has 256 points, with a smearing of 0.05 eV. The directions are compared by their free energies at that smearing. The PAW data and the cutoff, of 594 eV, are the defaults of the DFT code."]}, "run_times": {"this_property": ["r²SCAN single point (30 atoms, 32 k-points, spin-polarised): 67 s on 4 vCPUs (Intel Xeon).", "NumPy and SciPy, dipolar sum over the spin density: 46 s on 4 vCPUs (Intel Xeon).", "r²SCAN single point with force-theorem magnetic anisotropy, continued from the converged state, 2 runs (30 atoms, 32 k-points, spin-polarised): 3.4 min and 11 min (256-point k-mesh for the non-self-consistent bands) on 4 vCPUs (Intel Xeon).", "Together these used 65 vCPU-minutes."]}}